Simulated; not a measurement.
{"formula": "Hf4NbZn3", "space_group": "P4/mmm", "property": "plasma frequency and Fermi velocity", "method": {"name": "r²SCAN", "program": "The DFT code and BoltzTraP2 26.3.1", "known_error": "In our tests on 28 metals, its plasma frequencies missed the measured ones by 13% in the median and were mostly too high, most of all in the magnets Fe and FeSn, at 1.7 and 2.6 times the measured."}, "notes": ["BoltzTraP2 interpolated the bands from 360 irreducible k-points. The sums over the Fermi surface are at 300 K, without spin–orbit coupling. The plasma frequency is Drude's, unscreened. All electrons are taken to have one mean free path λ, which isn't calculated. Correlations that make electrons heavier are left out."], "values": {"plasma_frequency_eV": 3.86, "rms_fermi_velocity_1e5_m_per_s": 3.57, "resistivity_times_mean_free_path_1e-16_ohm_m2": 12.9, "lowest_plasma_frequency_eV": 2.08, "highest_plasma_frequency_eV": 4.5, "resistivity_times_mean_free_path_along_best_axis_1e-16_ohm_m2": 9.79, "resistivity_times_mean_free_path_along_worst_axis_1e-16_ohm_m2": 35.9}, "structure": {"cell": {"a": 3.327, "c": 13.278}, "sites": [["Hf", "2g", 0, 0, 0.1299], ["Hf", "2g", 0, 0, 0.3776], ["Nb", "1c", 0.5, 0.5, 0], ["Zn", "1d", 0.5, 0.5, 0.5], ["Zn", "2h", 0.5, 0.5, 0.2554]], "relaxed_in": "r²SCAN", "starting_structure": "a calculated one from the Alexandria database"}, "ground_state": {"method": "r²SCAN", "program": "dft", "energy_above_hull_meV_per_atom": 41, "magnetic_order": "none"}, "notes_on_the_results": {"notes": ["The plasma frequency is 4.50 eV in the ab plane and 2.08 along c, with a root mean square of 3.86. On their own k-mesh, these sums have 0.82 states per eV and atom at the Fermi level.", "The resistivity times λ is 9.79 × 10⁻¹⁶ Ω m² in the ab plane and 35.9 along c, with a harmonic mean of 12.9."]}, "run_times": {"this_property": ["r²SCAN single point with band energies, 2 runs (8 atoms, 288 k-points): 16 s (bands at 63 k-points) and 21 s (bands at 156 k-points) on 4 vCPUs (AMD EPYC).", "r²SCAN single point with band energies, 3 runs (8 atoms, 288 k-points): from 14 s (bands at 320 k-points) to 19 s (bands at 360 k-points) on 16 vCPUs, summing to 47 s.", "BoltzTraP2, band interpolation and Boltzmann transport, 3 runs (8 atoms, 7 bands): from 3 s (63 irreducible k-points) to 5 s (360 irreducible k-points) on 4 vCPUs (AMD EPYC), summing to 11 s.", "Together these used 16 vCPU-minutes."]}}